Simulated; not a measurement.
{"formula": "LaV2Al20", "space_group": "Fd-3m", "property": "sound speeds, the Debye temperature, and rough estimates of the thermal conductivity", "method": {"name": "Christoffel's equation for sound, starting from the crystal as relaxed in revPBE+D3", "program": "dft", "run_in": "revPBE+D3", "by_quantity": ["Debye temperature, longitudinal speed of sound, transverse speed of sound: revPBE+D3, from the elastic constants"], "in_general": "The elastic constants, from strained cells in the ground state's own method, give the speeds and the Debye temperature. Cahill's model gives the conductivity of a glass, and Slack's formula a rough one for the crystal, with no scattering calculated and the anharmonicity guessed from Poisson's ratio. In our test on 51 measured crystals, with r²SCAN's elastic constants, Slack's was typically off by a factor of 2.6, either way. The ground state's own program gives the stresses. Our own scripts fit the elastic constants to them, and apply the published formulas."}, "values": {"longitudinal_sound_speed_of_a_polycrystal_in_km/s": 7.51, "shear_sound_speed_of_a_polycrystal_in_km/s": 4.53, "Debye_mean_of_the_sound_speeds_in_km/s": 5.01, "highest_sound_speed_in_any_direction_in_km/s": 7.65, "lowest_sound_speed_in_any_direction_in_km/s": 4.27, "acoustic_impedance_of_a_polycrystal_in_MRayl": 26.6, "Debye_temperature_from_the_elastic_constants_in_K": 593, "least_lattice_thermal_conductivity_at_300_K_by_Cahill's_model_in_W/(m_K)": 1.18, "lattice_thermal_conductivity_at_300_K_by_Slack's_formula_in_W/(m_K)": null}, "structure": {"origin_choice": 2, "cell": {"a": 14.302}, "sites": [["La", "8a", 0.125, 0.125, 0.125], ["V", "16d", 0.5, 0.5, 0.5], ["Al", "16c", 0, 0, 0], ["Al", "48f", 0.4874, 0.125, 0.125], ["Al", "96g", 0.0587, 0.0587, 0.3262]], "relaxed_in": "revPBE+D3", "starting_structure": "a measured one from the Crystallography Open Database"}, "notes_on_the_results": {"notes": ["Sound, from the elastic constants by the DFT code's revPBE+D3: in a polycrystal 7.51 km/s lengthwise and 4.53 in shear, from a bulk modulus of 103 GPa, a shear modulus of 72.8 GPa and a density of 3.54 g/cm³. Its acoustic impedance is 26.6 MRayl.", "The three waves' speeds in km/s are 7.30, 4.72 and 4.72 along a. Over all directions they range from 4.27 to 7.65.", "Debye temperature: 593 K, from a mean speed of 5.01 km/s, which is over the single crystal's directions and weights the slowest waves most.", "Cahill's model gives 1.18 W/(m K) at 300 K for the conductivity that its lattice would have as a glass, which is roughly the least that it could have.", "In revPBE+D3 it is a metal, whose electrons carry and scatter heat, so Slack's estimate is left out."]}, "run_times": {"this_calculation": ["revPBE+D3 relaxation in a fixed cell for the elastic constants, 2 runs (46 atoms, 7×7×7 k-mesh, 4 steps): 64 s to 2.2 min each on 16 vCPUs."]}}